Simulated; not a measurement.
{"formula": "Sr2Al3", "space_group": "Fdd2", "property": "Bader charges", "method": {"name": "r²SCAN, with Bader's analysis of the density", "program": "our DFT code", "known_error": "In our tests on over 100 crystals, our DFT code's and VASP's mean charges of an element differed by 0.01 e in the median, and by about 0.3 e at most, in perchlorates, where our DFT code's match a calculation with all the electrons."}, "notes": ["Sites are numbered by element in the order of the structure's list, and are given only where an element's atoms differ by 0.05 e or more.", "A Bader charge is not an oxidation state: in a salt it's usually smaller, and in an alloy it also counts how the atoms share the space.", "Our own script averages the atoms' charges, and gives any maximum of the density on a bond between two like atoms of a non-metal or metalloid to those atoms.", "Electrons between the atoms, as in an electride, count as an atom's unless the density has a maximum there."], "values": {"mean_charges_e": {"Sr": 1.26, "Al": -0.84}, "charges_of_unlike_sites_e": {"Al1": -0.63, "Al2": -0.95}, "mean_basin_volumes_Å3": {"Sr": 21.9, "Al": 32.0}}, "structure": {"cell": {"a": 10.467, "b": 16.585, "c": 6.443}, "sites": [["Sr", "16b", 0.0816, 0.2009, 0], ["Al", "8a", 0, 0, 0.2536], ["Al", "16b", 0.0802, 0.1256, 0.5028]], "relaxed_in": "r²SCAN", "starting_structure": "a calculated one from the Alexandria database"}, "ground_state": {"method": "r²SCAN", "program": "our DFT code", "energy_above_hull_meV_per_atom": 64, "magnetic_order": "none"}, "run_times": {"this_property": ["Our DFT code, r²SCAN single point with Bader charges (10 atoms, 300 k-points): 30 s on 4 vCPUs (AMD EPYC)."]}}